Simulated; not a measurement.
{"formula": "Na2CaCdAs2", "space_group": "Pmc2_1", "property": "relaxed structure and formation energy", "method": {"name": "r²SCAN", "program": "dft", "known_error": "On compounds other than oxides and halides in our tests, it missed measured formation enthalpies by 0.06 eV per atom and volumes by 1.6% on average. Its competing phases and elements may have used any of our builds. Put on one zero, their energies agreed within 0.13 meV per atom in nine of ten, but about one magnetic run in fifty ended in another state."}, "notes": ["A learned potential took the relaxation's first steps, and DFT finished it. No distortion of lower symmetry was looked for, except any that an order of spins or orbitals brings, so the crystal may be unstable against one.", "The hull is built from a list of measured and predicted phases of these elements, in the same method. Most of those were relaxed by a learned potential and then loosely by DFT, which in a few left the potential's cell as it was.", "A label such as Na1 counts that element's sites, in the structure's order.", "Our list of phases has no other structure of this formula, so none was compared."], "caution": "Some of these results are doubtful; see the notes after them.", "values": {"formation_energy_eV_per_atom": -0.829, "energy_above_hull_meV_per_atom": 0, "cohesive_energy_eV_per_atom": 2.67, "band_gap_eV": 0.7, "gap_is_direct": false, "least_direct_gap_eV": 0.72, "density_g_per_cm3": 4.1, "volume_Å3_per_atom": 23.53, "magnetic_order": "none", "dimensions_of_bonding": 3, "is_polar": true, "nearest_neighbours_Å": {"Cd–As": 2.7, "Na–As": 2.91, "Ca–As": 2.96}, "neighbours": {"Na1": "4 As (1 at 2.91, 1 at 2.94 and 2 at 2.95 Å) and 2 Cd at 3.30 Å [NaAs₄, with angles of 97, 103, 104 and 123°]", "Na2": "5 As (2 at 3.09, 1 at 3.14 and 2 at 3.44 Å), 4 Na (2 at 3.34 and 2 at 3.37 Å) and 2 Cd at 3.48 and 3.50 Å", "Ca": "5 As (1 at 2.96 and 4 at 3.11 Å) and 2 Cd at 3.33 Å", "Cd": "4 As (2 at 2.70, 1 at 2.81 and 1 at 2.84 Å), 4 Na (2 at 3.30, 1 at 3.48 and 1 at 3.50 Å) and 4 Ca (2 at 3.33 and 2 at 3.51 Å) [CdAs₄ tetrahedron, angles 96 to 114°]", "As1": "2 Cd at 2.70 Å, 6 Na at 2.91 to 3.44 Å and 1 Ca at 2.96 Å", "As2": "2 Cd at 2.81 and 2.84 Å, 3 Na (2 at 2.95 and 1 at 3.14 Å) and 4 Ca at 3.11 Å"}, "shortest_distances_of_other_pairs_Å": {"Na–Ca": 3.53, "Ca–Ca": 3.86}, "lowest_mixture_of_other_formulas": [{"formula": "NaCaAs", "space_group": "Pnma", "share_of_atoms": 0.5, "formation_energy_eV_per_atom": -1.058, "structure_is_from": "our own calculations"}, {"formula": "NaCdAs", "space_group": "Pnma", "share_of_atoms": 0.5, "formation_energy_eV_per_atom": -0.508, "structure_is_from": "the Materials Project"}], "energy_above_that_mixture_meV_per_atom": -46}, "structure": {"cell": {"a": 4.407, "b": 8.653, "c": 7.404}, "sites": [["Na", "2a", 0, 0.1693, 0], ["Na", "2b", 0.5, 0.0835, 0.3231], ["Ca", "2a", 0, 0.4373, 0.3748], ["Cd", "2b", 0.5, 0.3094, 0.7121], ["As", "2a", 0, 0.1559, 0.6027], ["As", "2b", 0.5, 0.3839, 0.0859]], "relaxed_in": "r²SCAN", "before_relaxation": {"source": "a calculated one, made by putting other elements into a structure from the Materials Project or the Crystallography Open Database and relaxing it with the learned potential PET-OMat", "space_group": "Pmc2_1", "cell": {"a": 4.448, "b": 8.776, "c": 7.422}, "sites": [["Na", "2a", 0, 0.1699, 0], ["Na", "2b", 0.5, 0.0838, 0.3222], ["Ca", "2a", 0, 0.4372, 0.3754], ["Cd", "2b", 0.5, 0.3098, 0.7103], ["As", "2a", 0, 0.1553, 0.5999], ["As", "2b", 0.5, 0.3843, 0.087]]}}, "notes_on_the_results": {"notes": ["With a gap as narrow as this crystal's, r²SCAN can put the wrong valley lowest, as it does in Ge.", "Through its 4 As, Na1 shares edges with 4 Na, 2 Ca and 2 Cd, and corners with 6 Na (Na–As–Na 97 to 133°), 6 Ca and 4 Cd. Through its 5 As, Na2 shares edges with 8 Na, 2 Ca and 2 Cd, and corners with 6 Na (Na–As–Na 131 to 133°), 4 Ca and 6 Cd. Through its 5 As, Ca shares edges with 4 Na, 4 Ca and 4 Cd, and corners with 10 Na, 4 Ca (Ca–As–Ca 141°) and 2 Cd. Through its 4 As, Cd shares edges with 4 Na and 4 Ca, and corners with 10 Na, 2 Ca and 4 Cd (Cd–As–Cd 110 to 122°).", "The formation energy is relative to bcc Na, fcc Ca, hcp Cd and black As (not its usual form).", "The relaxed crystal is itself among the listed phases, one from Alexandria.", "No moments survive from a start with parallel spins.", "The band gap is indirect, from the zone-boundary point k = (0, 0.5, 0) to Γ. The least direct gap lies at Γ. Here k is in the reciprocal axes of the conventional cell.", "At its size, the gap in r²SCAN is typically 20 to 40% too narrow, by our tests, and can be under half the real one."]}, "run_times": {"relaxation_and_ground_state": ["The learned potential PET-MAD, first guess at the structure, which DFT may not use (12 atoms): 10 s on 4 vCPUs (AMD EPYC).", "r²SCAN single point, 3 runs (12 atoms): from 33 s (45 k-points, spin-polarised) to 47 s (144 k-points) on 4 vCPUs (Intel Xeon), summing to 2.0 min.", "r²SCAN relaxation (12 atoms, 60 k-points, 4 steps): 45 s on 4 vCPUs (Intel Xeon).", "r²SCAN single point with band energies (12 atoms, 90 k-points, bands at 105 k-points): 27 s on 16 vCPUs (Intel Xeon).", "r²SCAN single point with band energies, 2 runs (12 atoms, 90 k-points): 36 s (bands at 32 k-points) and 39 s (bands at 10 k-points) on 4 vCPUs (Intel Xeon).", "Together these used 24 vCPU-minutes."]}}